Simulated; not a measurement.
{"formula": "BaPt2Al9", "space_group": "I4_1/amd", "property": "optical response and colour of a metal", "method": {"name": "r²SCAN", "program": "dft", "known_error": "In our tests on 21 metals, its reflectance near 633 nm missed the measured one by 4 percentage points in the median, but by 19 to 28 in copper, TiN and AuAl₂, and in an earlier test by 38 in VN."}, "notes": ["The spectrum is that of independent particles, without local fields or spin–orbit coupling. The free electrons' damping isn't calculated, but taken as 0.1 eV. The transitions between bands are smeared by 0.1 eV, and their lifetimes, which would smooth peaks and dips, are left out.", "A reflectance is a flat surface's at normal incidence, and the colour is that of its mirror reflection in daylight. They and ε are means over polarisations. The film is free-standing and has that mean ε, and the sunlight is AM1.5G. The sphere is far smaller than the wavelength, and a value for a range is a mean over photon energy.", "The lowest plasmon is taken as the first energy at which ε₁ rises through zero with an ε₂ under 2, or under 5 if that zero is sharp. The strongest peak of energy loss can lie far higher. Over 8 eV ε₁ often grazes zero, so the plasmon can be many eV wide, and another zero could have counted. Its energy hasn't been tested against measurement."], "structure": {"origin_choice": 2, "cell": {"a": 10.737, "c": 7.376}, "sites": [["Ba", "4a", 0, 0.75, 0.125], ["Pt", "8d", 0, 0, 0.5], ["Al", "4b", 0, 0.25, 0.375], ["Al", "32i", 0.1234, 0.0472, 0.1887]], "relaxed_in": "r²SCAN", "starting_structure": "a calculated one from the Alexandria database"}, "values": {"unscreened_plasma_energy_of_free_electrons_eV": 3.33, "least_unscreened_plasma_energy_over_polarisations_eV": 2.37, "polarisation_of_plasmon_and_onset": "along c", "lowest_plasmon_eV": 15.53, "interband_onset_eV": null, "reflectance_percent": {"450 nm": 62, "550 nm": 61, "633 nm": 63, "650 nm": 64}, "permittivity_at_633_nm": {"ε1": -4.8, "ε2": 25}, "interband_ε2": {"0.5 eV": 111, "0.75 eV": 59, "1 eV": 48, "1.25 eV": 43, "1.5 eV": 34, "2 eV": 25, "3 eV": 18, "5 eV": 5.9}, "plasmonic_quality_−ε1/ε2_at_633_nm": 0.19, "colour_CIELAB": {"L*": 83, "a*": 1, "b*": -1, "C*": 1}, "sunlight_absorbed_by_an_opaque_piece_percent": 34, "daylight_through_a_10_nm_film_percent": 17, "width_of_hyperbolic_range_eV": 0.0, "absorption_of_a_small_sphere_in_water_um2_per_um3": {"400 to 700 nm": 11, "700 to 1350 nm": 3.2}, "mean_interband_ε2_from_800_to_2500_nm": 54}, "ground_state": {"method": "r²SCAN", "program": "dft", "energy_above_hull_meV_per_atom": 57, "magnetic_order": "none"}, "notes_on_the_results": {"notes": ["The free electrons' plasma energy is 3.33 eV (2.4 across c and 4.7 along c). The plasmon is given for light polarised along c, where the crystal conducts best. With the transitions between bands, the lowest plasmon lies at 15.53 eV, where that polarisation's ε₁ rises through zero and ε₂, with the free electrons' part, is 0.67.", "For light polarised along c, the ε₂ of the transitions between bands is already over 1 at 0.3 eV, the lowest energy that is looked at, so no onset is given. A clear window, in which it stays under 1 just above the plasmon, is looked for only where the plasmon lies under 5 eV.", "At 633 nm, by axis, ε is −0.07 + 29i across c and −14 + 18i along c. Depending on the polarisation, it reflects 60% across c and 70% along c, a contrast of 11 points by the unrounded values.", "The absorption of a small sphere of it in water has no strong, clear peak between 0.5 and 5 eV, but rises to 89 μm² per μm³ by 5 eV. The sphere's plasmon needs ε₁ near −3.5 and a small ε₂.", "From 0.32 eV to 1.87 eV, ε₁ is negative for one polarisation and positive for another, and that is the widest of several such stretches. But to count as hyperbolic it has to be larger in size than ε₂ in both, and no such range is 0.05 eV wide. Within that stretch it comes nearest at 1.04 eV, where ε is 16 + 45i across c and −43 + 57i along c."]}, "run_times": {"this_property": ["r²SCAN single point with independent-particle optics (24 atoms, 160 k-points, 80-point k-mesh for the optics, 229 bands, k·p interpolation between the k-points): 59 s on 16 vCPUs (AMD EPYC)."]}}